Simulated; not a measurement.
{"formula": "Y2Ni4PdGa3", "space_group": "P-4m2", "property": "orbital make-up of the electronic states", "method": {"name": "r²SCAN, with Löwdin's projections of the states", "program": "our DFT code", "known_error": "In our tests on 61 crystals, our DFT code and VASP agreed within 0.05 eV on a centre and 1 point on a share nine times in ten, but another choice of orbitals often changes a share by 10 to 60% of itself, and typically moves a centre by 0.1 eV, or by 0.3 for an early metal's d and 0.7 for a metal's p."}, "notes": ["Our DFT code projects the states on free atoms' orbitals, made orthogonal by Löwdin's method, and our own script averages over energy, so counts and shares are approximate.", "A shell's centre is the mean energy of the middle 80% of its filled states, over all its element's atoms, and its marks are the means around their 10% and 90% points. Its count includes its share of the bonds, so a formally empty shell has one too.", "Energies are from the Fermi level, and states are counted down to −12 eV, or −17 for Y 4d, Ga 4s and Ga 4p. A shell may have gaps between its marks, so its centre is a mean and needn't be a level. Weight in a distant band can pull a mark far out, and the centre too.", "Densities of states are of both spins, and are converged to about 5%, except beside narrow peaks and in dips. Those at the Fermi level are averaged over about 0.1 eV, so beside a steep edge they take in its tail.", "The rest of the states lies in shells that aren't named, such as most elements' outer s, or in no orbital, as between the atoms. Most metals' empty p shells aren't projected on, so their neighbours' counts and shares take in part of that weight.", "The d shell of Y is wide enough to take in part of the neighbours' states, so its weight in the filled states and at the Fermi level can be too high."], "values": {"filled_shells": {"Y 4d": {"electrons_per_atom": 2.1, "centre_eV": -2.6, "lower_mark_eV": -6.5, "upper_mark_eV": -0.4}, "Ni 3d": {"electrons_per_atom": 8.9, "centre_eV": -1.91, "lower_mark_eV": -3.2, "upper_mark_eV": -1.0}, "Pd 4d": {"electrons_per_atom": 9.3, "centre_eV": -3.5, "lower_mark_eV": -4.7, "upper_mark_eV": -1.2}, "Ga 4s": {"electrons_per_atom": 1.3, "centre_eV": -7.0, "lower_mark_eV": -8.6, "upper_mark_eV": -2.5}, "Ga 4p": {"electrons_per_atom": 2.4, "centre_eV": -3.05, "lower_mark_eV": -5.5, "upper_mark_eV": -0.7}}, "states_at_the_fermi_level_per_eV_per_atom": 0.48, "mean_states_per_eV_per_atom_in_ranges_from_the_fermi_level": {"−1.5 to 0 eV": 1.07, "−0.3 to 0 eV": 0.54, "0 to 0.3 eV": 0.59, "0 to 1.5 eV": 0.58}, "shares_at_the_fermi_level_percent": {"Ni 3d": 37, "Ga 4p": 23, "Y 4d": 21, "Pd 4d": 5, "Ga 4s": 4, "the rest": 9}, "states_at_the_fermi_level_per_eV_per_atom_of_its_element": {"Y 4d": 0.51, "Ni 3d": 0.44, "Pd 4d": 0.26, "Ga 4s": 0.057, "Ga 4p": 0.37}}, "structure": {"cell": {"a": 3.852, "c": 10.737}, "sites": [["Y", "2g", 0, 0.5, 0.2558], ["Ni", "1a", 0, 0, 0], ["Ni", "1b", 0.5, 0.5, 0], ["Ni", "2g", 0, 0.5, 0.6502], ["Pd", "1c", 0.5, 0.5, 0.5], ["Ga", "1d", 0, 0, 0.5], ["Ga", "2g", 0, 0.5, 0.8706]], "relaxed_in": "r²SCAN", "starting_structure": "a calculated one from the Alexandria database"}, "ground_state": {"method": "r²SCAN", "program": "our DFT code", "energy_above_hull_meV_per_atom": 79, "magnetic_order": "none"}, "notes_on_the_results": {"notes": ["Within 1.5 eV of the Fermi level the density of states, per eV and atom and averaged over about 0.1 eV, is highest (2.68) at −1.45 eV. It stays above half of that from −2.78 to −1.07 eV, which reaches beyond those 1.5 eV. Within 1.5 eV of the Fermi level it is lowest (0.44) at +1.40 eV."]}, "run_times": {"this_property": ["Our DFT code, r²SCAN single point with density of states (10 atoms, 324 k-points, 1,734-point k-mesh for the density of states): 21 s on 16 vCPUs (AMD EPYC)."]}}